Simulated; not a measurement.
{"formula": "TlBa2(OH)7", "space_group": "C2/c", "property": "band gap under pressure", "method": {"name": "r²SCAN, from cells of slightly less and more volume with the shape and atoms relaxed, at 0 K", "program": "dft", "known_error": "In our tests of r²SCAN on nine mostly stiff crystals without moments, the gap's dE/d ln V was on average 1.0 eV from the measured one and its dE/dP 7 meV per GPa, though a soft crystal's error per GPa can be many times that."}, "notes": ["The slopes leave out spin–orbit coupling, which can change them.", "The remaining notes are on the crystal's structure and ground state.", "The gap in r²SCAN is typically 20 to 30% too narrow, by our tests."], "values": {"gap_slope_with_pressure_meV_per_GPa": 37.9, "gap_slope_with_log_volume_eV": -1.66, "least_direct_gap_slope_with_log_volume_eV": -1.78, "hydrostatic_bulk_modulus_GPa": 43.8}, "structure": {"cell": {"a": 11.915, "b": 6.512, "c": 10.591, "beta": 98.65}, "sites": [["Tl", "4c", 0.25, 0.25, 0], ["Ba", "8f", 0.1197, 0.1885, 0.6327], ["O", "4e", 0, 0.5099, 0.25], ["O", "8f", 0.0972, 0.051, 0.8986], ["O", "8f", 0.1678, 0.4539, 0.4575], ["O", "8f", 0.1894, 0.2081, 0.196], ["H", "4e", 0, 0.362, 0.25], ["H", "8f", 0.1073, 0.4834, 0.3855], ["H", "8f", 0.1322, 0.0603, 0.3577], ["H", "8f", 0.1385, 0.3222, 0.2023]], "relaxed_in": "r²SCAN", "starting_structure": "a calculated one from the Materials Project"}, "ground_state": {"method": "r²SCAN", "program": "dft", "energy_above_hull_meV_per_atom": 0, "band_gap_eV": 3.09, "band_gap_with_spin_orbit_eV": 3.08, "magnetic_order": "none"}, "notes_on_the_results": {"notes": ["With 2% less and more volume (steps of 0.02 in ln V), and the shape and atoms relaxed, the pressure changes by +0.92 and −0.83 GPa, which is a bulk modulus of 43.8 GPa. Each 1% of volume changes a by 0.32%, b by 0.46% and c by 0.21%, and the angles too.", "The r²SCAN gap changes by +34 meV when squeezed and by −32 meV when stretched, so dE/d ln V is −1.66 eV and dE/dP is 37.9 meV per GPa.", "The least direct gap changes by +36 meV when squeezed and by −35 meV when stretched, so its dE/d ln V is −1.78 eV and its dE/dP is 40.6 meV per GPa."]}, "run_times": {"this_property": ["r²SCAN relaxation in a fixed cell, 7 runs (34 atoms, 108 k-points): from 15 s (1 step) to 36 s (5 steps) on 16 vCPUs (AMD EPYC), summing to 3.2 min.", "r²SCAN single point with band energies, 3 runs (34 atoms, 24 k-points): from 9 s (bands at 28 k-points) to 12 s (bands at 32 k-points) on 16 vCPUs (AMD EPYC), summing to 31 s.", "Together these used 60 vCPU-minutes."]}}